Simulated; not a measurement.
{"formula": "CuP2Se", "space_group": "Pbca", "property": "point defect", "of": {"defect": "Cl on Se's site"}, "method": {"name": "r²SCAN+rVV10 supercell at one k-point, searched from several starting structures in PBEsol, corrected for its size, and set against HSE06's band edges", "program": "VASP 6.6.1, with our DFT code for the band edges and the permittivity, and pydefect 0.10.1 for the correction"}, "notes": ["Charges from +1 to −1 were calculated, in a supercell of 128 atoms whose images lie 12.9 Å apart. There, at one mean-value k-point, away from Γ, VASP relaxed eleven defect structures with PBEsol, and then, with r²SCAN+rVV10, the best at each charge that the defect held. A relaxation stops, often at its first step in the second functional, once it is predicted to gain under 4 meV more in the first or 8 meV in the second, and that gain is counted. One that runs out of steps may have up to 50 meV left. The size correction (after Kumagai and Oba) uses a static permittivity of 10.3 to 14.8 by axis.", "Cl₂ is taken as no richer than at 1000 K and 1 bar, and all else is at 0 K.", "Only the nearest neighbours are listed, so longer bonds may be left out.", "The remaining notes are on the crystal's structure and ground state.", "r²SCAN+rVV10 puts Cu's and Ag's filled d levels too high, so such a compound's gap is typically 0.6 to 1.1 eV too narrow, and can close."], "caution": "Some of these results are doubtful; see the notes after them.", "structure": {"cell": {"a": 5.596, "b": 6.492, "c": 16.638}, "sites": [["Cu", "8c", 0.1613, 0.0742, 0.1205], ["P", "8c", 0.1975, 0.7161, 0.4072], ["P", "8c", 0.1959, 0.52, 0.996], ["Se", "8c", 0.0095, 0.7447, 0.6807]], "relaxed_in": "r²SCAN+rVV10", "starting_structure": "a calculated one from the Materials Cloud three-dimensional crystals database, as copied in the data set Massive Atomic Diversity"}, "values": {"host_band_gap_eV": 1.46, "stable_charges": [0, -1], "further_charges_may_be_stable": true, "transition_levels": [{"charges": "0/-1", "above_valence_band_eV": null, "below_conduction_band_eV": null}], "formation_energy_with_fermi_level_at_valence_band_top_eV": {"0": null, "-1": 1.51}, "formation_energy_with_fermi_level_in_mid_gap_eV": 0.78, "growth_for_these_energies": {"favours_the_defect": "most", "chemical_potentials_from_elements_at_0_K_eV": {"Cl": -1.2, "Se": -0.18}, "in_equilibrium_with": ["Cl₂ gas at 1000 K and 1 bar", "solid CuP₂ from the Materials Project"]}, "unpaired_electrons": {"0": 1, "-1": 0}}, "ground_state": {"method": "r²SCAN+rVV10", "program": "our DFT code", "energy_above_hull_meV_per_atom": 0, "magnetic_order": "none"}, "notes_on_the_results": {"notes": ["Aligned by the mean electrostatic potential, HSE06's valence-band top lies 0.44 eV below r²SCAN+rVV10's, and its conduction-band bottom 0.15 eV above r²SCAN+rVV10's, whose gap is 0.87 eV with the supercell's settings. Unless it is said below, a deep level stays put while those edges move, so its depth changes by that edge's shift.", "At a charge of 0 the hole has a wide orbital made of the band's own states, so that hole's energy is counted from the valence-band top, and moves with it from r²SCAN to HSE06. It isn't clear whether one of its orbitals shifts with a band edge from r²SCAN to HSE06, which leaves its acceptor level (between 0.22 and 0.66 eV above the valence-band top) unsettled.", "At a charge of 0, with one unpaired electron and 54% of the atoms' spin on one P, one Cl and one Cu, it has 2 Cu at 2.26 to 2.35 Å, where Se had 1 P at 2.29 Å and 2 Cu at 2.40 to 2.45 Å (of which 1 P is now 2.95 Å away), and lies 0.4 Å off the site. At a charge of −1, it has 2 Cu at 2.27 to 2.32 Å, where Se had 1 P at 2.29 Å and 2 Cu at 2.40 to 2.45 Å (of which 1 P is now 3.10 Å away), and lies 0.6 Å off the site.", "At a charge of 0 the defect can capture an electron from the conduction-band bottom, which frees 1.24 eV. Its luminescence isn't settled, since its level (0/−1) turns on whether one of its orbitals moves with a band edge, which is in doubt, so these numbers are only for information. The atoms then move, by 2.8 amu^½ Å in mass-weighted distance, and give 0.14 eV to phonons, so the emission peaks at 1.10 eV. By the forces that set off that motion, the phonons' mean energy is 29 meV, and so the Huang–Rhys factor is 4.7. That makes the band 0.15 eV wide at half its height in the cold, and 0.21 eV at 300 K. The two states' parabolas cross 2.2 eV up, which is the classical barrier to capture without light. Any error in HSE06's gap passes into these energies.", "At a charge of −1 at least one starting structure didn't settle, or rearranged the whole cell, and is left out.", "The charge +1 would be stable if its energy weren't taken to move with the valence-band top from r²SCAN to HSE06. In our runs HSE06 gave about two thirds of such defects a positive charge, so any level near that band may be wrong, and +1 may be stable.", "These numbers aren't settled, and are only for information. With the Fermi level at the valence-band top, the formation energy came out at 1.30 eV at a charge of 0. Counted from the valence-band top, the runs put the level (0/−1) at 0.22 eV.", "With the Fermi level at the valence-band top, the formation energy is 1.50 eV at a charge of +1. By these runs that charge is never stable, and in a larger cell the defect may not keep it."], "on_the_method": {"known_error": "Twenty donors' levels were 0.15 eV from measured ones on average, but the seven deeper than 0.1 eV were 0.4 off and the worst 1.4; formation energies were 0.5 eV off for Schottky and Frenkel pairs, nearly all in halides, and a like calculation of neutral oxygen vacancies was 0.8 eV off."}}, "run_times": {"this_property": ["Our DFT code, r²SCAN single point (32 atoms, 18 k-points): 38 s on 4 vCPUs (Intel Xeon).", "Our DFT code, r²SCAN single point (32 atoms, 72 k-points): 14 s on 16 vCPUs (AMD EPYC).", "Our DFT code, r²SCAN single point with band energies, 3 runs (32 atoms, 40 k-points): from 19 s (bands at 23 k-points) to 37 s (bands at 79 k-points) on 16 vCPUs (AMD EPYC), summing to 80 s.", "Our DFT code, HSE06 single point with band energies (32 atoms, 30 k-points, bands at 4 k-points): 69 min on 32 vCPUs (AMD EPYC).", "Our DFT code, r²SCAN single point with band energies (32 atoms, 36 k-points, bands at 4 k-points): 17 s on 16 vCPUs (AMD EPYC).", "Our DFT code, r²SCAN DFPT Γ-point phonons, permittivity and Born charges with their ground state (32 atoms, 40 k-points, further k-points of its own for the field's response): 4.0 min on 16 vCPUs (AMD EPYC).", "pydefect, finite-size charge corrections, 12 runs: 2 to 3 s each on 4 vCPUs, summing to 32 s.", "Its runs, timed or not, include those on the perfect crystal, and any on an element, but not those behind its hull of competing phases."]}}